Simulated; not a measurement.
{"formula": "La5GdN6", "space_group": "P1", "property": "refractive index and optical absorption", "method": {"name": "r²SCAN by independent particles, moved to HSE06's gap, without excitons, local fields, phonons or spin–orbit coupling", "program": "dft", "known_error": "We have no test on magnets, and in our tests on 54 other crystals with direct gaps over 1.2 eV, it missed the refractive index measured below the gap by 3% on average."}, "notes": ["In a magnet one shift for all transitions is crude, and those within an ion's own shell, which colour many such crystals, are missing. r²SCAN misplaces the f levels of La and Gd, so the transitions from or to them are unreliable.", "The onsets share the error of HSE06's gap. In our tests on 150 semiconductors to which it gave 1 to 4 eV, HSE06 missed the measured gap by 0.3 eV on average, and was up to about 1 eV too narrow in ionic ones.", "Coordinates of k are in the reciprocal axes of the conventional cell.", "The remaining notes are on the crystal's structure and ground state.", "r²SCAN can choose the wrong magnetic order, or give one to a crystal that really has none."], "caution": "The crystal's structure or ground state is in some doubt; see the notes after the results.", "structure": {"cell": {"a": 6.463, "b": 6.374, "c": 6.378, "alpha": 72.17, "beta": 60.88, "gamma": 80.92}, "sites": [["La", "1a", 0, 0, 0], ["La", "1a", 0.0056, 0.4977, 0.4978], ["La", "1a", 0.3397, 0.4984, 0.8306], ["La", "1a", 0.3454, 0.0006, 0.3262], ["La", "1a", 0.6724, -0.0046, 0.6664], ["Gd", "1a", 0.6726, 0.4992, 0.1648], ["N", "1a", 0.3357, 0.2135, 0.6163], ["N", "1a", 0.3509, 0.7068, 0.118], ["N", "1a", 0.6671, 0.2253, 0.9511], ["N", "1a", 0.6674, 0.716, 0.4386], ["N", "1a", 0.9817, 0.7056, 0.8036], ["N", "1a", 0.9967, 0.2155, 0.2842]], "relaxed_in": "r²SCAN", "starting_structure": "a guess, made by putting other elements into another crystal's structure, and relaxing or resizing it with learned potentials"}, "values": {"refractive_index_at_long_wavelengths": 2.85, "electronic_permittivity": 8.1, "refractive_index_at_589_nm": 3.43, "refractive_index_at_589_nm_by_polarisation": {"at 57° from c": 3.23, "at 36° from c": 3.56, "at 27° from a": 3.54}, "birefringence_at_long_wavelengths": 0.26, "birefringence_at_589_nm": 0.325, "abbe_number": null, "onset_of_direct_absorption_at_1_per_μm_eV": 1.66, "onset_above_band_gap_eV": 0.09, "onset_of_direct_absorption_at_10_per_μm_eV": 2.08, "direct_absorption_at_589_nm_per_μm": 11, "efficiency_of_an_ideal_solar_cell_0.5_μm_thick_by_direct_absorption_percent": 27.2}, "ground_state": {"method": "r²SCAN", "program": "dft", "energy_above_hull_meV_per_atom": 16, "magnetic_order": "ferromagnetic", "kind_of_order_is_decided_in_this_method": false}, "notes_on_the_results": {"notes": ["Every transition is moved up by 0.47 eV, which makes the least direct gap 1.64 eV, as in HSE06. The band gap in HSE06 is 1.56 eV, and without phonons nothing is absorbed between the two.", "The transition across r²SCAN's least direct gap, at a point near k = (0.47, 0.42, 0.4), is weak: its Kane energy 2|p|²/m is 0.80 eV, as a mean over polarisations. The first transition at that point whose mean Kane energy is 1 eV or more lies 0.67 eV higher.", "Some polarisation reaches 1 per μm at 1.64 eV, and at 1.96 eV all of them do, a spread of 0.32 eV. The first polarisation lies at 36° from c and the last at 65° from b, 90° apart.", "Up to 9 eV, the mean ε₂, smoothed by 0.1 eV, has peaks of 6.3 at 3.2 eV and 7.4 at 5.7 eV.", "Light of 589 nm lies above the direct gap, so the index there is the real part of a complex one, which we haven't tested and which can change fast with the wavelength. The mean index doesn't rise from 656 nm to 486, where it is 3.38 and 3.20, so it has no Abbe number.", "Sunlight (AM1.5G) offers 26.7 mA/cm² above the band gap of 1.56 eV, of which a film 500 nm thick on a mirror, with no reflection at its front, absorbs 23.4 by direct transitions. With only the radiative loss of a perfect absorber with that gap, a film's efficiency would be 27.2%.", "The remaining notes are on the crystal's structure and ground state.", "The crystal's structure is within 0.1 Å of space group Cm.", "The magnetic order is undecided, since the lowest states are too close to rank with confidence.", "At its size, the gap in r²SCAN is typically 20 to 40% too narrow, by our tests, and can be under half the real one."]}, "run_times": {"this_property": ["HSE06 single point with band energies (12 atoms, 48 k-points, bands at 5 k-points, spin-polarised): 2.4 min on 16 vCPUs (Intel Xeon).", "r²SCAN single point with independent-particle optics (12 atoms, 210 k-points, 105-point k-mesh for the optics, 171 bands, k·p interpolation between the k-points, spin-polarised): 62 s on 16 vCPUs (AMD EPYC).", "r²SCAN single point with independent-particle optics (12 atoms, 210 k-points, 1 k-point for the optics, 89 empty bands, spin-polarised): 92 s on 16 vCPUs (AMD EPYC).", "Together these used 79 vCPU-minutes."]}}